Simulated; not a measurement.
{"formula": "Li2ZrGeTe4", "space_group": "P2/m", "property": "orbital make-up of the electronic states", "method": {"name": "r²SCAN+rVV10, with Löwdin's projections of the states", "program": "our DFT code", "known_error": "In our tests on 61 crystals, our DFT code and VASP agreed within 0.05 eV on a centre and 1 point on a share nine times in ten, but another choice of orbitals often changes a share by 10 to 60% of itself, and typically moves a centre by 0.1 eV, or by 0.3 for an early metal's d and 0.7 for a metal's p."}, "notes": ["Our DFT code projects the states on free atoms' orbitals, made orthogonal by Löwdin's method, and our own script averages over energy, so counts and shares are approximate.", "A shell's centre is the mean energy of the middle 80% of its filled states, over all its element's atoms, and its marks are the means around their 10% and 90% points. Its count includes its share of the bonds, so a formally empty shell has one too.", "Energies are from the Fermi level, and states are counted down to −17 eV. A shell may have gaps between its marks, so its centre is a mean and needn't be a level. Weight in a distant band can pull a mark far out, and the centre too.", "Densities of states are of both spins, and are converged to about 5%, except beside narrow peaks and in dips. Those at the Fermi level are averaged over about 0.1 eV, so beside a steep edge they take in its tail.", "The rest of the states lies in shells that aren't named, such as most elements' outer s, or in no orbital, as between the atoms. Most metals' empty p shells aren't projected on, so their neighbours' counts and shares take in part of that weight.", "These states are calculated without spin–orbit coupling, which would split Te 5p."], "caution": "The crystal's structure or ground state is in some doubt; see the notes after the results.", "structure": {"cell": {"a": 7.216, "b": 4.154, "c": 7.304, "beta": 108.73}, "sites": [["Li", "1a", 0, 0, 0], ["Li", "1f", 0, 0.5, 0.5], ["Zr", "1e", 0.5, 0.5, 0], ["Ge", "1g", 0.5, 0, 0.5], ["Te", "2m", 0.2587, 0, 0.7532], ["Te", "2n", 0.2569, 0.5, 0.2473]], "relaxed_in": "r²SCAN+rVV10", "starting_structure": "a calculated one from the Alexandria database"}, "values": {"filled_shells": {"Zr 4d": {"electrons_per_atom": 2.8, "centre_eV": -2.97, "lower_mark_eV": null, "upper_mark_eV": -1.1}, "Ge 4s": {"electrons_per_atom": 1.9, "centre_eV": -7.19, "lower_mark_eV": -11.6, "upper_mark_eV": -0.9}, "Ge 4p": {"electrons_per_atom": 2.1, "centre_eV": null, "lower_mark_eV": null, "upper_mark_eV": -1.8}, "Te 5s": {"electrons_per_atom": 1.8, "centre_eV": -11.28, "lower_mark_eV": -12.1, "upper_mark_eV": -8.6}, "Te 5p": {"electrons_per_atom": 4.6, "centre_eV": -2.75, "lower_mark_eV": -4.7, "upper_mark_eV": -1.1}}, "states_at_the_fermi_level_per_eV_per_atom": 0.019, "mean_states_per_eV_per_atom_in_ranges_from_the_fermi_level": {"−1.5 to 0 eV": 0.38, "−0.3 to 0 eV": 0.026, "0 to 0.3 eV": 0.071, "0 to 1.5 eV": 0.4}, "shares_at_the_fermi_level_percent": {"Zr 4d": 73, "Te 5p": 17, "Ge 4s": 2, "Te 5s": 1, "the rest": 7}, "states_at_the_fermi_level_per_eV_per_atom_of_its_element": {"Zr 4d": 0.11, "Ge 4s": 0.004, "Ge 4p": 0.0, "Te 5s": 0.0, "Te 5p": 0.006}}, "ground_state": {"method": "r²SCAN+rVV10", "program": "our DFT code", "energy_above_hull_meV_per_atom": 45, "magnetic_order": "none"}, "notes_on_the_results": {"notes": ["Part of Ge 4p lies far down, among the s bands, which pull its lower mark down to −11.3 eV, and can pull its centre too, which comes out at −4.39 eV, so neither is given as a value.", "Part of Zr 4d lies far down, among the s bands, which pull its lower mark down to −7.6 eV, so that isn't given as a value.", "Within 1.5 eV of the Fermi level the density of states, per eV and atom and averaged over about 0.1 eV, is highest (0.77) at the upper end of that range. Within 1.5 eV of the Fermi level it is lowest (0.010) at −0.10 eV.", "The remaining notes are on the crystal's structure and ground state.", "The ground state's bands, in r²SCAN+rVV10, touch or overlap only slightly, and that functional can close a real gap."]}, "run_times": {"this_property": ["Our DFT code, r²SCAN+rVV10 single point with density of states (8 atoms, 225 k-points, 1,600-point k-mesh for the density of states): 52 s on 16 vCPUs (Intel Xeon)."]}}